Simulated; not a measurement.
{"series": "Ions by the loss of H from MoH2Clₙ, in the gas", "what_changes": "the number of Cl ligands, n", "about": "These values are gathered from the members' own records, and the series may have further members that aren't given here. A pair of members is compared in the methods that have both. The methods disagree on it if two put it in opposite orders, each by more than any stated margin, and it's otherwise too close to tell if one is within that margin. Signs are counted likewise. A percentage is null where the mean size is within the margin. Agreement between methods doesn't show that they're right.", "quantities": [{"quantity": "the threshold at 0 K of dissociative attachment, with the electron on what is lost, in eV", "methods_and_checks": ["A threshold is the least energy that an electron has to bring for the parts at rest, with no barrier or resonance calculated, and a negative one means that the step gives out energy. Single points in PySCF, in a triple-zeta basis with diffuse functions (quadruple zeta for CCSD(T)), on ωB97X-D3(BJ) structures, with a shared spin–orbit shift and, unless the value is vertical, zero-point energy. A member may never have been made. Each ion has the lowest form that any start reached. Other isomers weren't searched for, and may lie lower. Thresholds of attachment aren't checked against measurements."], "members": [{"member": "e⁻ + MoH2 → MoH + H⁻", "ωB97M-V": 1.68, "PBE0-D3(BJ)": 1.72, "r²SCAN-D4": 1.69, "B2GP-PLYP-D3(BJ)": 1.84, "CCSD(T)": 1.66}, {"member": "e⁻ + MoH2Cl → MoHCl + H⁻", "ωB97M-V": 1.7, "PBE0-D3(BJ)": 1.78, "r²SCAN-D4": 1.8, "B2GP-PLYP-D3(BJ)": 1.89, "CCSD(T)": 1.73}, {"member": "e⁻ + MoH2Cl2 → MoHCl2 + H⁻", "ωB97M-V": 1.71, "PBE0-D3(BJ)": 1.82, "r²SCAN-D4": 1.89, "B2GP-PLYP-D3(BJ)": 1.95, "CCSD(T)": 1.77}, {"member": "e⁻ + MoH2Cl3 → MoHCl3 + H⁻", "ωB97M-V": 1.11, "PBE0-D3(BJ)": 1.24, "r²SCAN-D4": 1.21, "B2GP-PLYP-D3(BJ)": 1.35, "CCSD(T)": 1.2}, {"member": "e⁻ + MoH2Cl4 → MoHCl4 + H⁻", "ωB97M-V": 0.65, "PBE0-D3(BJ)": 0.82, "r²SCAN-D4": 0.85, "B2GP-PLYP-D3(BJ)": 1.03, "CCSD(T)": 0.86}], "agreement": {"margin": 0.05, "all methods": {"on_each_member's_sign": {"agree": 5, "disagree": 0}, "on_each_pair's_order": {"agree": 7, "disagree": 0, "too_close_to_tell": 3}}, "PBE0-D3(BJ) against ωB97M-V": {"on_each_member's_sign": {"agree": 5, "disagree": 0}, "on_each_pair's_order": {"agree": 7, "disagree": 0, "too_close_to_tell": 3}, "mean_difference": 0.106, "mean_absolute_difference_as_percent_of_the_mean_size": 7.7, "mean_absolute_difference_in_changes_between_members_as_percent_of_their_mean_size": 11.4}, "r²SCAN-D4 against ωB97M-V": {"on_each_member's_sign": {"agree": 5, "disagree": 0}, "on_each_pair's_order": {"agree": 7, "disagree": 0, "too_close_to_tell": 3}, "mean_difference": 0.118, "mean_absolute_difference_as_percent_of_the_mean_size": 8.6, "mean_absolute_difference_in_changes_between_members_as_percent_of_their_mean_size": 17.0}, "B2GP-PLYP-D3(BJ) against ωB97M-V": {"on_each_member's_sign": {"agree": 5, "disagree": 0}, "on_each_pair's_order": {"agree": 7, "disagree": 0, "too_close_to_tell": 3}, "mean_difference": 0.242, "mean_absolute_difference_as_percent_of_the_mean_size": 17.7, "mean_absolute_difference_in_changes_between_members_as_percent_of_their_mean_size": 18.1}, "CCSD(T) against ωB97M-V": {"on_each_member's_sign": {"agree": 5, "disagree": 0}, "on_each_pair's_order": {"agree": 7, "disagree": 0, "too_close_to_tell": 3}, "mean_difference": 0.074, "mean_absolute_difference_as_percent_of_the_mean_size": 6.0, "mean_absolute_difference_in_changes_between_members_as_percent_of_their_mean_size": 19.2}}}, {"quantity": "the threshold at 0 K of dissociative ionisation, in eV", "methods_and_checks": ["A threshold is the least energy that an electron has to bring for the parts at rest, with no barrier or resonance calculated, and a negative one means that the step gives out energy. Single points in PySCF, in a triple-zeta basis with diffuse functions (quadruple zeta for CCSD(T)), on ωB97X-D3(BJ) structures, with a shared spin–orbit shift and, unless the value is vertical, zero-point energy. A member may never have been made. Each ion has the lowest form that any start reached. Other isomers weren't searched for, and may lie lower. The check that follows covers only the members that are marked as within it. On 16 measured thresholds of dissociative ionisation (of halomethanes, three hydrides and three carbonyls), ωB97M-V is off by a mean of 0.25 eV (2.1%), which passes the limit of 3% that was set beforehand, as do its trends."], "members": [{"member": "e⁻ + MoH2 → MoH⁺ + H + 2 e⁻", "ωB97M-V": 9.92, "PBE0-D3(BJ)": 10.02, "r²SCAN-D4": 10.29, "B2GP-PLYP-D3(BJ)": 9.9, "CCSD(T)": 10.03}, {"member": "e⁻ + MoH2Cl → MoHCl⁺ (rearranged) + H + 2 e⁻", "note": "MoHCl⁺ has 1 stretched or broken Mo–H bond (3.12 Å) and 1 new Cl–H contact at a bonding distance (1.29 Å). So this value isn't comparable with an intact ion's.", "ωB97M-V": 10.51, "PBE0-D3(BJ)": 10.47, "r²SCAN-D4": 10.81, "B2GP-PLYP-D3(BJ)": 10.48, "CCSD(T)": 10.54}, {"member": "e⁻ + MoH2Cl2 → MoHCl2⁺ + H + 2 e⁻", "ωB97M-V": 11.31, "PBE0-D3(BJ)": 11.18, "r²SCAN-D4": 11.21, "B2GP-PLYP-D3(BJ)": 11.13, "CCSD(T)": 11.23}, {"member": "e⁻ + MoH2Cl3 → MoHCl3⁺ + H + 2 e⁻", "ωB97M-V": 10.9, "PBE0-D3(BJ)": 10.73, "r²SCAN-D4": 10.64, "B2GP-PLYP-D3(BJ)": 10.61, "CCSD(T)": 10.8}, {"member": "e⁻ + MoH2Cl4 → MoHCl4⁺ (rearranged) + H + 2 e⁻", "note": "MoHCl4⁺ has 1 stretched or broken Mo–H bond (2.94 Å) and 1 new Cl–H contact at a bonding distance (1.29 Å). So this value isn't comparable with an intact ion's.", "ωB97M-V": 9.48, "PBE0-D3(BJ)": 9.54, "r²SCAN-D4": 9.81, "B2GP-PLYP-D3(BJ)": 9.75, "CCSD(T)": 9.81}], "agreement": {"margin": 0.05, "all methods": {"on_each_member's_sign": {"agree": 5, "disagree": 0}, "on_each_pair's_order": {"agree": 9, "disagree": 1}}, "PBE0-D3(BJ) against ωB97M-V": {"on_each_member's_sign": {"agree": 5, "disagree": 0}, "on_each_pair's_order": {"agree": 10, "disagree": 0}, "mean_difference": -0.036, "mean_absolute_difference_as_percent_of_the_mean_size": 1.0, "mean_absolute_difference_in_changes_between_members_as_percent_of_their_mean_size": 15.7}, "r²SCAN-D4 against ωB97M-V": {"on_each_member's_sign": {"agree": 5, "disagree": 0}, "on_each_pair's_order": {"agree": 9, "disagree": 1}, "mean_difference": 0.128, "mean_absolute_difference_as_percent_of_the_mean_size": 2.6, "mean_absolute_difference_in_changes_between_members_as_percent_of_their_mean_size": 36.4}, "B2GP-PLYP-D3(BJ) against ωB97M-V": {"on_each_member's_sign": {"agree": 5, "disagree": 0}, "on_each_pair's_order": {"agree": 10, "disagree": 0}, "mean_difference": -0.05, "mean_absolute_difference_as_percent_of_the_mean_size": 1.5, "mean_absolute_difference_in_changes_between_members_as_percent_of_their_mean_size": 27.6}, "CCSD(T) against ωB97M-V": {"on_each_member's_sign": {"agree": 5, "disagree": 0}, "on_each_pair's_order": {"agree": 10, "disagree": 0}, "mean_difference": 0.058, "mean_absolute_difference_as_percent_of_the_mean_size": 1.2, "mean_absolute_difference_in_changes_between_members_as_percent_of_their_mean_size": 22.6}}}, {"quantity": "the threshold at 0 K of dissociative attachment, with the electron on what remains, in eV", "methods_and_checks": ["A threshold is the least energy that an electron has to bring for the parts at rest, with no barrier or resonance calculated, and a negative one means that the step gives out energy. Single points in PySCF, in a triple-zeta basis with diffuse functions (quadruple zeta for CCSD(T)), on ωB97X-D3(BJ) structures, with a shared spin–orbit shift and, unless the value is vertical, zero-point energy. A member may never have been made. Each ion has the lowest form that any start reached. Other isomers weren't searched for, and may lie lower. Thresholds of attachment aren't checked against measurements."], "members": [{"member": "e⁻ + MoH2 → MoH⁻ + H", "note": "The methods disagree on the spin of MoH⁻: the septet is lower in PBE0-D3(BJ) and r²SCAN-D4, by up to 0.05 eV. The relaxed MoH⁻ is taken as the quintet in every method. In the reference determinant of CCSD(T), MoH⁻ is a mixture of spins (⟨S²⟩ is 6.57, against 6.00 for a pure quintet), which makes CCSD(T) and B2GP-PLYP-D3(BJ) less sure.", "ωB97M-V": 1.91, "PBE0-D3(BJ)": 1.95, "r²SCAN-D4": 2.01, "B2GP-PLYP-D3(BJ)": 1.93, "CCSD(T)": 1.81}, {"member": "e⁻ + MoH2Cl → MoHCl⁻ + H", "ωB97M-V": 0.71, "PBE0-D3(BJ)": 0.59, "r²SCAN-D4": 0.73, "B2GP-PLYP-D3(BJ)": 0.66, "CCSD(T)": 0.58}, {"member": "e⁻ + MoH2Cl2 → MoHCl2⁻ + H", "ωB97M-V": 0.01, "PBE0-D3(BJ)": 0.01, "r²SCAN-D4": 0.23, "B2GP-PLYP-D3(BJ)": 0.07, "CCSD(T)": 0.01}, {"member": "e⁻ + MoH2Cl3 → MoHCl3⁻ + H", "ωB97M-V": -0.7, "PBE0-D3(BJ)": -0.58, "r²SCAN-D4": -0.39, "B2GP-PLYP-D3(BJ)": -0.51, "CCSD(T)": -0.56}, {"member": "e⁻ + MoH2Cl4 → MoHCl4⁻ + H", "ωB97M-V": -2.27, "PBE0-D3(BJ)": -2.03, "r²SCAN-D4": -1.76, "B2GP-PLYP-D3(BJ)": -1.86, "CCSD(T)": -1.96}], "agreement": {"margin": 0.05, "all methods": {"on_each_member's_sign": {"agree": 4, "disagree": 0, "too_close_to_tell": 1}, "on_each_pair's_order": {"agree": 10, "disagree": 0}}, "PBE0-D3(BJ) against ωB97M-V": {"on_each_member's_sign": {"agree": 4, "disagree": 0, "too_close_to_tell": 1}, "on_each_pair's_order": {"agree": 10, "disagree": 0}, "mean_difference": 0.056, "mean_absolute_difference_as_percent_of_the_mean_size": 9.3, "mean_absolute_difference_in_changes_between_members_as_percent_of_their_mean_size": 8.6}, "r²SCAN-D4 against ωB97M-V": {"on_each_member's_sign": {"agree": 4, "disagree": 0, "too_close_to_tell": 1}, "on_each_pair's_order": {"agree": 10, "disagree": 0}, "mean_difference": 0.232, "mean_absolute_difference_as_percent_of_the_mean_size": 20.7, "mean_absolute_difference_in_changes_between_members_as_percent_of_their_mean_size": 12.2}, "B2GP-PLYP-D3(BJ) against ωB97M-V": {"on_each_member's_sign": {"agree": 4, "disagree": 0, "too_close_to_tell": 1}, "on_each_pair's_order": {"agree": 10, "disagree": 0}, "mean_difference": 0.126, "mean_absolute_difference_as_percent_of_the_mean_size": 13.0, "mean_absolute_difference_in_changes_between_members_as_percent_of_their_mean_size": 11.2}, "CCSD(T) against ωB97M-V": {"on_each_member's_sign": {"agree": 4, "disagree": 0, "too_close_to_tell": 1}, "on_each_pair's_order": {"agree": 10, "disagree": 0}, "mean_difference": 0.044, "mean_absolute_difference_as_percent_of_the_mean_size": 12.1, "mean_absolute_difference_in_changes_between_members_as_percent_of_their_mean_size": 11.5}}}]}